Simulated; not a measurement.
{"formula": "Mn2Fe21B6", "space_group": "Fm-3m", "property": "magnetic moments under pressure", "method": {"name": "r²SCAN, from cells of slightly less and more volume with the shape and atoms relaxed, at 0 K", "program": "dft", "known_error": "In our tests of r²SCAN on three strongly magnetic metals, the net moment's fall with pressure was within 12% of the measured one in two of them, but three times too small in YFe₂, and in 29 crystals whose d ln m/d ln V was 1 or more, another meta-GGA found no magnetic order in half, and typically differed by a factor of two in the rest."}, "notes": ["The remaining notes are on the crystal's structure and ground state.", "r²SCAN puts the magnetic metals Cr, Fe and Co too low in energy beside many of their compounds, so one that has been made can seem unstable, most of all where that element is among its competing phases.", "r²SCAN can give a metal moments that are too large, or that the real one lacks, and can choose the wrong order."], "caution": "The crystal's structure or ground state is in some doubt; see the notes after the results.", "structure": {"cell": {"a": 10.677}, "sites": [["Mn", "8c", 0.25, 0.25, 0.25], ["Fe", "4a", 0, 0, 0], ["Fe", "32f", 0.3841, 0.3841, 0.3841], ["Fe", "48h", 0, 0.1715, 0.1715], ["B", "24e", 0.2755, 0, 0]], "relaxed_in": "r²SCAN", "starting_structure": "a calculated one from the Alexandria database"}, "values": {"log_moment_slope_with_log_volume": 1.01, "hydrostatic_bulk_modulus_GPa": 166}, "ground_state": {"method": "r²SCAN", "program": "dft", "energy_above_hull_meV_per_atom": 52, "magnetic_order": "ferrimagnetic", "kind_of_order_is_decided_in_this_method": false}, "notes_on_the_results": {"notes": ["With 2% less and more volume (steps of 0.02 in ln V), and the shape and atoms relaxed, in the same magnetic order, the pressure changes by +3.37 and −3.27 GPa, which is a bulk modulus of 166 GPa.", "The integral of the spin density's size, which is 2.23 μB per atom, changes by −2.18% when squeezed and by +1.87% when stretched, so d ln m/d ln V is 1.01. The net moment changes by −1.074 and +0.855 μB per formula unit.", "The remaining notes are on the crystal's structure and ground state.", "The magnetic order is undecided, since the lowest states are too close to rank with confidence."]}, "run_times": {"this_property": ["r²SCAN relaxation in a fixed cell, 3 runs (29 atoms, 7×7×7 k-mesh, spin-polarised, 3 steps): 52 to 78 s each on 16 vCPUs (Intel Xeon), summing to 3.3 min."]}}